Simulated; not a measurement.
{"formula": "KLaS2", "space_group": "R-3m", "property": "point defect", "of": {"defect": "Ni on La's site"}, "method": {"name": "r²SCAN+rVV10 supercell at one k-point, searched from several starting structures in PBEsol, corrected for its size, and set against HSE06's band edges", "program": "VASP 6.6.1, with our DFT code for the band edges and the permittivity, and pydefect 0.10.1 for the correction", "known_error": "Twenty-nine levels of Ti to Cu, nearly all in tetrahedral semiconductors, were 0.2 eV from measured ones on average, but both in gaps of over 3.5 eV were 0.8 too high; formation energies were 0.5 eV off for Schottky and Frenkel pairs, nearly all in halides, and a like calculation of neutral oxygen vacancies was 0.8 eV off."}, "notes": ["Charges from +3 to −3 were calculated, in a supercell of 48 atoms whose images lie 11.5 Å apart. There, at one mean-value k-point, away from Γ, VASP relaxed 41 defect structures with PBEsol, and then, with r²SCAN+rVV10, the best at each charge that the defect held. A relaxation stops, often at its first step in the second functional, once it is predicted to gain under 4 meV more in the first or 8 meV in the second, and that gain is counted. One that runs out of steps may have up to 50 meV left. The size correction (after Kumagai and Oba) uses a static permittivity of 7.2 to 13.9 by axis.", "Only the nearest neighbours are listed, so longer bonds may be left out.", "The remaining notes are on the crystal's structure and ground state.", "The gap in r²SCAN+rVV10 is typically 20 to 30% too narrow, by our tests."], "caution": "Some of these results are doubtful; see the notes after them.", "values": {"stable_charges": null, "transition_levels": null, "formation_energy_with_fermi_level_at_valence_band_top_eV": null, "formation_energy_with_fermi_level_in_mid_gap_eV": null}, "structure": {"cell": {"a": 4.273, "c": 21.747}, "sites": [["K", "3a", 0, 0, 0], ["La", "3b", 0, 0, 0.5], ["S", "6c", 0, 0, 0.2374]], "relaxed_in": "r²SCAN+rVV10", "starting_structure": "a measured one from the Crystallography Open Database"}, "ground_state": {"method": "r²SCAN+rVV10", "program": "our DFT code", "energy_above_hull_meV_per_atom": 0, "magnetic_order": "none"}, "notes_on_the_results": {"notes": ["The band edges are HSE06's, by our DFT code, 3.5 eV apart. Aligned by the mean electrostatic potential, HSE06's valence-band top lies 0.34 eV below r²SCAN+rVV10's, and its conduction-band bottom 0.20 eV above r²SCAN+rVV10's, whose gap is 2.95 eV with the supercell's settings. Unless it is said below, a deep level stays put while those edges move, so its depth changes by that edge's shift.", "The defect's levels aren't settled, since at a charge of −3 a run didn't finish or didn't settle.", "The study goes on without counting those runs of the defect, so none of the numbers below is settled. As the Fermi level rises through the gap, the defect's charge goes from +3 to +2, then +1, then −1, then −2. (+3/+2) lies 0.34 eV above the valence-band top and 3.15 eV below the conduction-band bottom. (+2/+1) lies 0.80 eV above the valence-band top and 2.68 eV below the conduction-band bottom. (+1/−1) lies 1.20 eV above the valence-band top and 2.29 eV below the conduction-band bottom. It takes more than one electron at once, but there the charge 0 lies 0.08 eV higher, so near that a negative U isn't shown. (−1/−2) lies 2.48 eV above the valence-band top and 1.01 eV below the conduction-band bottom.", "At a charge of −1, with two unpaired electrons and 83% of the atoms' spin on one Ni, it has 3 S at 2.28 Å, where La had 6 S at 2.91 Å (of which 3 S are now 3.70 to 3.79 Å away), and lies 1.0 Å off the site. At a charge of −2, with one unpaired electron and 91% of the atoms' spin on one Ni, it has 3 S at 2.26 to 2.29 Å, where La had 6 S at 2.91 Å (of which 3 S are now 4.20 to 4.25 Å away), and lies 1.5 Å off the site. At a charge of +1, with two unpaired electrons and 82% of the atoms' spin on one Ni, it has 5 S at 2.40 to 2.54 Å, where La had 6 S at 2.91 Å (of which 1 S is now 3.71 Å away), and lies 0.7 Å off the site, and 2 S atoms have moved 1.0 Å towards the defect's site, and two S have formed a bond of 2.10 Å. At a charge of +2, with one unpaired electron and 66% of the atoms' spin on one Ni, it has 4 S at 2.23 to 2.34 Å, where La had 6 S at 2.91 Å (of which 2 S are now 3.54 to 3.86 Å away), and lies 1.0 Å off the site, and one S atom has moved 2.4 Å towards the defect's site, and two S have formed a bond of 2.08 Å. At a charge of +3, with four unpaired electrons and 50% of the atoms' spin on one Ni, it has 4 S at 2.21 to 2.25 Å, where La had 6 S at 2.91 Å (of which 2 S are now 3.46 to 3.71 Å away), and lies 1.0 Å off the site, and one S atom has moved 2.3 Å towards the defect's site, and two S have formed a bond of 2.08 Å.", "Formation energy, not settled: 1.94 eV with the Fermi level in mid-gap (0.15 eV at the valence-band top and −0.81 eV at the conduction-band bottom), under the conditions of growth that favour the defect most, with chemical potentials, counted from the elements at 0 K, of −0.89 eV for Ni and −6.27 eV for La, in equilibrium with solid K₂S₃ from the Materials Project, solid NiS₂ from the Materials Project and solid K₂Ni₃S₄ from the Materials Project. Where the energy is below zero, the defect would form until it had moved the Fermi level.", "At a charge of +1 the defect can capture an electron from the conduction-band bottom, which frees 2.21 eV. Its luminescence isn't settled, since its levels aren't, so these numbers are only for information. The atoms then move, by 12.0 amu^½ Å in mass-weighted distance, and give 1.51 eV to phonons, so the emission peaks at 0.70 eV. Of that relaxation, 0.23 eV is the correction for the cell's size, mostly for the ions' polarisation beyond it. The motion and its forces are only those within the cell. By the forces that set off that motion, the phonons' mean energy is 21 meV, and so the Huang–Rhys factor is 72. That makes the band 0.42 eV wide at half its height in the cold, and 0.67 eV at 300 K. The two states' parabolas cross 0.08 eV up, which is the classical barrier to capture without light. Any error in HSE06's gap passes into these energies. This capture is at the level (+1/0), 1.28 eV above the valence-band top and 2.21 eV below the conduction-band bottom. That isn't among the levels above, since the state at a charge of 0 misses being stable by 0.08 eV where it comes nearest. In that state, with one unpaired electron and 77% of the atoms' spin on one Ni, it has 6 S at 2.39 to 3.06 Å, where La had 6 S at 2.91 Å.", "At a charge of 0 and −3 at least one starting structure didn't settle, or rearranged the whole cell, and is left out. Where Ni has a partly filled d or f shell, its levels are less sure, since r²SCAN misplaces such a shell. The spin isn't settled, since with three unpaired electrons the charge of +2 lies only about 0.10 eV higher than with one. Much of the conduction-band bottom lies on La, whose 4f levels r²SCAN+rVV10 misplaces, so the defect's levels are less sure than usual."]}, "run_times": {"this_property": ["Our DFT code, r²SCAN single point, 2 runs (4 atoms): 4 s (108 k-points) and 5 s (392 k-points) on 4 vCPUs (AMD EPYC).", "Our DFT code, r²SCAN single point with band energies, 2 runs (4 atoms, 108 k-points): 5 s (bands at 68 k-points) and 6 s (bands at 8 k-points) on 4 vCPUs (AMD EPYC).", "Our DFT code, HSE06 single point with band energies (4 atoms, 108 k-points, bands at 1 k-point): 20 s on 16 vCPUs (Intel Xeon).", "Our DFT code, r²SCAN single point with band energies (4 atoms, 196 k-points, bands at 4 k-points): 5 s on 4 vCPUs (Intel Xeon).", "Our DFT code, r²SCAN DFPT Γ-point phonons, permittivity and Born charges with their ground state (4 atoms, 108 k-points, further k-points of its own for the field's response): 33 s on 4 vCPUs (Intel Xeon).", "pydefect, finite-size charge corrections, 42 runs: 2 to 3 s each on 4 vCPUs, summing to 1.7 min.", "Its runs, timed or not, include those on the perfect crystal, and any on an element, but not those behind its hull of competing phases."]}}